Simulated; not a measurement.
{"formula": "Ba3CuGa3", "space_group": "C2/m", "property": "relaxed structure and formation energy", "method": {"name": "r²SCAN", "program": "dft", "known_error": "On alloys and other crystals with few anions or none in our tests, it missed measured formation enthalpies by 0.05 eV per atom and volumes by 1.5% on average. Its competing phases and elements may have used any of our builds. Put on one zero, their energies agreed within 0.13 meV per atom in nine of ten, but about one magnetic run in fifty ended in another state."}, "notes": ["A learned potential took the relaxation's first steps, and DFT finished it. No distortion of lower symmetry was looked for, except any that an order of spins or orbitals brings, so the crystal may be unstable against one.", "The hull is built from a list of measured and predicted phases of these elements, in the same method. Most of those were relaxed by a learned potential and then loosely by DFT, which in a few left the potential's cell as it was.", "In our tests the cohesive energies of 22 transition metals missed by 0.4 eV per atom on average, and a compound carries its elements' errors in proportion.", "The states at the Fermi level are averaged over about 0.1 eV.", "A label such as Ba1 counts that element's sites, in the structure's order.", "The formation energy is relative to bcc Ba, fcc Cu and α-Ga.", "Our list of phases has no other structure of this formula, so none was compared."], "caution": "Some of these results are doubtful; see the notes after them.", "values": {"formation_energy_eV_per_atom": -0.337, "energy_above_hull_meV_per_atom": 88, "cohesive_energy_eV_per_atom": 2.98, "band_gap_eV": 0.0, "states_at_fermi_level_per_eV_per_atom": 0.57, "unenhanced_sommerfeld_coefficient_mJ_per_K2_per_mol_of_atoms": 1.35, "density_g_per_cm3": 5.23, "volume_Å3_per_atom": 31.04, "magnetic_order": "antiferromagnetic", "kind_of_order_is_decided_in_this_method": true, "net_moment_μB_per_formula_unit": 0.0, "dimensions_of_bonding": 3, "is_polar": false, "nearest_neighbours_Å": {"Cu–Ga": 2.49, "Ga–Ga": 2.74, "Ba–Cu": 3.37, "Ba–Ga": 3.38}, "neighbours": {"Ba1": "4 Cu (2 at 3.37, 1 at 3.92 and 1 at 4.12 Å), 7 Ga (5 at 3.39 to 3.57 and 2 at 4.07 Å) and 3 Ba (1 at 3.68 and 2 at 4.17 Å)", "Ba2": "7 Ga at 3.42 to 3.83 Å and 5 Ba (2 at 4.27, 2 at 4.28 and 1 at 4.30 Å)", "Ba3": "6 Ga (5 at 3.38 to 3.43 and 1 at 3.90 Å), 2 Cu at 3.40 Å and 4 Ba (2 at 4.17 and 2 at 4.28 Å)", "Cu": "4 Ga (1 at 2.49, 2 at 2.59 and 1 at 2.61 Å) and 5 Ba (2 at 3.37, 2 at 3.40 and 1 at 3.92 Å)", "Ga1": "3 Cu (1 at 2.49 and 2 at 2.59 Å), 2 Ga at 2.96 Å and 6 Ba (4 at 3.39 to 3.57 and 2 at 4.07 Å)", "Ga2": "2 Ga at 2.74 and 2.98 Å (115° apart) and 7 Ba (4 at 3.42, 2 at 3.44 and 1 at 3.83 Å)", "Ga3": "1 Cu at 2.61 Å, 1 Ga at 2.74 Å (Cu–Ga–Ga 119°) and 7 Ba at 3.38 to 3.90 Å"}, "lowest_mixture_of_other_formulas": [{"formula": "BaCuGa", "space_group": "P2_13", "share_of_atoms": 0.429, "formation_energy_eV_per_atom": -0.341, "structure_is_from": "Alexandria"}, {"formula": "Ba8Ga7", "space_group": "P2_13", "share_of_atoms": 0.33, "formation_energy_eV_per_atom": -0.468, "structure_is_from": "the Materials Project"}, {"formula": "Ba5Ga6", "space_group": "P6_3/mcm", "share_of_atoms": 0.242, "formation_energy_eV_per_atom": -0.515, "structure_is_from": "the Materials Project"}], "energy_above_that_mixture_meV_per_atom": 88}, "structure": {"cell": {"a": 12.907, "b": 4.439, "c": 16.075, "beta": 109.34}, "sites": [["Ba", "4i", 0.0161, 0, 0.3904], ["Ba", "4i", 0.109, 0, 0.9238], ["Ba", "4i", 0.247, 0, 0.2377], ["Cu", "4i", 0.2892, 0, 0.6144], ["Ga", "4i", 0.2943, 0, 0.4608], ["Ga", "4i", 0.4033, 0, 0.9177], ["Ga", "4i", 0.4514, 0, 0.7637]], "relaxed_in": "r²SCAN", "before_relaxation": {"source": "a calculated one from the Alexandria database", "space_group": "C2/m", "cell": {"a": 13.053, "b": 4.445, "c": 16.269, "beta": 109.96}, "sites": [["Ba", "4i", 0.0159, 0, 0.3901], ["Ba", "4i", 0.112, 0, 0.9208], ["Ba", "4i", 0.2429, 0, 0.2356], ["Cu", "4i", 0.2865, 0, 0.6136], ["Ga", "4i", 0.2981, 0, 0.4597], ["Ga", "4i", 0.4076, 0, 0.923], ["Ga", "4i", 0.4533, 0, 0.7627]]}}, "notes_on_the_results": {"notes": ["Only some starts reach its moments, and DFT often gives such a metal moments that the real one lacks, so this one's may not be real."]}, "run_times": {"relaxation_and_ground_state": ["The learned potential PET-MAD, first guess at the structure, which DFT may not use (14 atoms): 20 s on 4 vCPUs (AMD EPYC).", "r²SCAN single point, 2 runs (14 atoms): 46 s (90 k-points, light settings) and 82 s (25 k-points, spin-polarised) on 4 vCPUs (Intel Xeon).", "r²SCAN single point, 12 runs: from 8 s (14 atoms, 96 k-points, light settings) to 1.7 min (28 atoms, 48 k-points, spin-polarised, light settings) on 16 vCPUs, summing to 6.5 min.", "r²SCAN relaxation, 2 runs: 23 s (14 atoms, 108 k-points, 7 steps) and 70 s (28 atoms, 48 k-points, spin-polarised, 6 steps) on 16 vCPUs (AMD EPYC).", "r²SCAN single point with band energies (28 atoms, 120 k-points, bands at 172 k-points, spin-polarised): 3.6 min on 16 vCPUs (AMD EPYC).", "Together these used 3.3 vCPU-hours."]}}